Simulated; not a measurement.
{"formula": "La9In2Al", "space_group": "P4/mmm", "property": "Bader charges", "method": {"name": "r²SCAN, with Bader's analysis of the density", "program": "our DFT code", "known_error": "In our tests on over 100 crystals, our DFT code's and VASP's mean charges of an element differed by 0.01 e in the median, and by about 0.3 e at most, in perchlorates, where our DFT code's match a calculation with all the electrons."}, "notes": ["Sites are numbered by element in the order of the structure's list, and are given only where an element's atoms differ by 0.05 e or more.", "A Bader charge is not an oxidation state: in a salt it's usually smaller, and in an alloy it also counts how the atoms share the space.", "Our own script averages the atoms' charges, and gives any maximum of the density on a bond between two like atoms of a non-metal or metalloid to those atoms.", "Electrons between the atoms, as in an electride, count as an atom's unless the density has a maximum there."], "caution": "The crystal's structure or ground state is in some doubt; see the notes after the results.", "structure": {"cell": {"a": 5.046, "c": 15.173}, "sites": [["La", "1a", 0, 0, 0], ["La", "2e", 0, 0.5, 0.5], ["La", "2g", 0, 0, 0.3302], ["La", "4i", 0, 0.5, 0.1619], ["In", "2h", 0.5, 0.5, 0.3321], ["Al", "1c", 0.5, 0.5, 0]], "relaxed_in": "r²SCAN", "starting_structure": "a calculated one from the Alexandria database"}, "values": {"mean_charges_e": {"La": 0.56, "In": -1.71, "Al": -1.63}, "charges_of_unlike_sites_e": {"La1": 0.49, "La2": 0.57, "La3": 0.61, "La4": 0.55}, "mean_basin_volumes_Å3": {"La": 29.8, "In": 40.7, "Al": 37.0}}, "ground_state": {"method": "r²SCAN", "program": "our DFT code", "energy_above_hull_meV_per_atom": 17, "magnetic_order": "ferromagnetic", "kind_of_order_is_decided_in_this_method": false}, "notes_on_the_results": {"notes": ["The remaining notes are on the crystal's structure and ground state.", "The magnetic order is undecided, since the lowest states are too close to rank with confidence. DFT often gives a metal weak moments that the real one lacks, so this one's may not be real."]}, "run_times": {"this_property": ["Our DFT code, r²SCAN single point with Bader charges (12 atoms, 256 k-points, spin-polarised): 54 s on 16 vCPUs (AMD EPYC)."]}}